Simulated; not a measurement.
{"formula": "Ca2AgOsO6", "space_group": "R3", "property": "plasma frequency and Fermi velocity", "method": {"name": "r²SCAN", "program": "The DFT code and BoltzTraP2 26.3.1", "known_error": "In our tests on 28 metals, its plasma frequencies missed the measured ones by 13% in the median and were mostly too high, most of all in the magnets Fe and FeSn, at 1.7 and 2.6 times the measured."}, "notes": ["BoltzTraP2 interpolated the bands from 690 irreducible k-points. The sums over the Fermi surface are at 300 K, without spin–orbit coupling. The plasma frequency is Drude's, unscreened. All electrons are taken to have one mean free path λ, which isn't calculated. Correlations that make electrons heavier are left out.", "These are the figures of the magnetic order that is given, and can change much with that order.", "The remaining notes are on the crystal's structure and ground state.", "Without a U, r²SCAN can turn an insulating oxide or halide with moments into a metal.", "The magnetic orders were compared without spin–orbit coupling, which is strong on Os, and can change which is lowest.", "r²SCAN can give a metal moments that are too large, or that the real one lacks, and can choose the wrong order."], "caution": "The crystal's structure or ground state is in some doubt; see the notes after the results.", "structure": {"cell": {"a": 5.663, "c": 14.472}, "sites": [["Ag", "3a", 0, 0, 0], ["Ca", "3a", 0, 0, 0.2287], ["Ca", "3a", 0, 0, 0.7385], ["Os", "3a", 0, 0, 0.527], ["O", "9b", 0.0713, 0.3676, 0.1275], ["O", "9b", 0.0655, 0.6581, 0.2781]], "relaxed_in": "r²SCAN", "starting_structure": "a calculated one from the Alexandria database"}, "values": {"plasma_frequency_eV": 0.52, "rms_fermi_velocity_1e5_m_per_s": 0.66, "resistivity_times_mean_free_path_1e-16_ohm_m2": 131, "lowest_plasma_frequency_eV": 0.47, "highest_plasma_frequency_eV": 0.6, "resistivity_times_mean_free_path_along_best_axis_1e-16_ohm_m2": 108, "resistivity_times_mean_free_path_along_worst_axis_1e-16_ohm_m2": 146, "spin_polarisation_of_current_percent": 100}, "ground_state": {"method": "r²SCAN", "program": "dft", "energy_above_hull_meV_per_atom": 14, "magnetic_order": "ferromagnetic"}, "notes_on_the_results": {"notes": ["The plasma frequency is 0.47 eV in the ab plane and 0.60 along c, with a root mean square of 0.52.", "The resistivity times λ is 146 × 10⁻¹⁶ Ω m² in the ab plane and 108 along c, with a harmonic mean of 131.", "The mean plasma frequency is 0.52 eV for the majority spin and 0.00 eV for the minority spin, which add in squares. In these sums the two spins have 0.32 and 0.00 states per eV and atom. With one relaxation time, the current's spin polarisation is 100%, in favour of the majority spin.", "The remaining notes are on the crystal's structure and ground state.", "The crystal's relaxation moved far from the starting structure.", "The Os ions lie on a symmetry axis and, by a rough count from the net moment, may have their d level partly filled. Uniform strains that split it led to no clearly lower state, but no run started from a Jahn–Teller distortion that alternates from ion to ion. So r²SCAN could have missed a gap that needs such a distortion, or an order of the orbitals or charges."]}, "run_times": {"this_property": ["r²SCAN single point with band energies, 5 runs (10 atoms, 784 k-points, spin-polarised): from 29 s (bands at 90 k-points) to 1.9 min (bands at 690 k-points) on 16 vCPUs (Intel Xeon), summing to 5.4 min.", "BoltzTraP2, band interpolation and Boltzmann transport, 3 runs (10 atoms, 4 bands): from 4 s (90 irreducible k-points) to 5 s (690 irreducible k-points) on 4 vCPUs (AMD EPYC), summing to 13 s.", "Together these used 88 vCPU-minutes."]}}